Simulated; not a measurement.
{"formula": "TiC2N6H12F6", "space_group": "C2/m", "property": "relaxed structure and formation energy", "method": {"name": "r²SCAN+rVV10", "program": "dft", "known_error": "On molecular and organic crystals with hydrogen in our tests, none with a Hubbard U, it put 14 formation energies 0.1 eV per atom below their measured enthalpies, and made volumes 5% too small, on average. Its competing phases and elements may have used any of our builds. Put on one zero, their energies agreed within 0.13 meV per atom in nine of ten, but about one magnetic run in fifty ended in another state."}, "notes": ["The hull is built from a list of measured and predicted phases of these elements, in the same method. Most of those were relaxed by a learned potential and then loosely by DFT, which in a few left the potential's cell as it was.", "In our tests the cohesive energies of 22 transition metals missed by 0.4 eV per atom on average, and a compound carries its elements' errors in proportion.", "The formation energy leaves out zero-point energy, which matters with so much hydrogen, and in our tests those of compounds rich in N–H bonds lay 0.06 to 0.19 eV per atom below their measured enthalpies.", "The cohesive energy is relative to free atoms, and not to free molecules.", "A label such as N1 counts that element's sites, in the structure's order.", "In a crystal of molecules, the gap in r²SCAN+rVV10 was typically 35 to 45% narrower than by G₀W₀ in our tests."], "structure": {"cell": {"a": 12.844, "b": 7.343, "c": 5.889, "beta": 114.96}, "sites": [["Ti", "2a", 0, 0, 0], ["C", "4i", 0.2736, 0, 0.7251], ["N", "4i", 0.3775, 0, 0.7266], ["N", "8j", 0.2211, 0.157, 0.7208], ["H", "8j", 0.0796, 0.3816, 0.2591], ["H", "8j", 0.1438, 0.1587, 0.7284], ["H", "8j", 0.2363, 0.2235, 0.2577], ["F", "4i", 0.1601, 0, 0.175], ["F", "8j", 0.0126, 0.1808, 0.7887]], "relaxed_in": "r²SCAN+rVV10", "before_relaxation": {"source": "a calculated one from the Materials Project", "space_group": "Cm", "cell": {"a": 12.973, "b": 7.446, "c": 6.31, "beta": 114.26}, "sites": [["Ti", "2a", 0, 0, 0], ["C", "2a", 0.273, 0, 0.7171], ["C", "2a", 0.7259, 0, 0.2767], ["N", "2a", 0.3736, 0, 0.7044], ["N", "2a", 0.6214, 0, 0.2712], ["N", "4b", 0.2216, 0.1552, 0.7197], ["N", "4b", 0.278, 0.3435, 0.2839], ["H", "4b", 0.0779, 0.3822, 0.2508], ["H", "4b", 0.1454, 0.1551, 0.7319], ["H", "4b", 0.2333, 0.2262, 0.2581], ["H", "4b", 0.2597, 0.2754, 0.7252], ["H", "4b", 0.3544, 0.3386, 0.2739], ["H", "4b", 0.417, 0.117, 0.7186], ["F", "2a", 0.1588, 0, 0.1785], ["F", "2a", 0.8415, 0, 0.8254], ["F", "4b", 0.0167, 0.1786, 0.8019], ["F", "4b", 0.4853, 0.3193, 0.198]]}}, "values": {"formation_energy_eV_per_atom": -1.234, "energy_above_hull_meV_per_atom": 2, "cohesive_energy_eV_per_atom": 4.29, "band_gap_eV": 3.14, "gap_is_direct": true, "least_direct_gap_eV": 3.14, "density_g_per_cm3": 1.86, "volume_Å3_per_atom": 9.32, "magnetic_order": "none", "dimensions_of_bonding": 0, "is_polar": false, "nearest_neighbours_Å": {"N–H": 1.01, "C–N": 1.33, "H–F": 1.84, "Ti–F": 1.87}, "neighbours": {"Ti": "6 F at 1.87 Å [TiF₆ octahedron]", "C": "3 N at 1.33 Å", "N1 and N2": "2 H at 1.01 Å (118° apart) and 1 C at 1.33 Å", "H1, H2 and H3": "1 N at 1.01 Å, facing 1 F at 1.84 to 1.87 Å (N–H···F 171 to 174°)", "F1 and F2": "2 H at 1.84 to 1.87 Å (bonded to other atoms) and 1 Ti at 1.87 Å"}, "lowest_mixture_of_other_formulas": [{"formula": "(NH4)2TiF6", "space_group": "P-3m1", "share_of_atoms": 0.63, "formation_energy_eV_per_atom": -1.829, "structure_is_from": "the Materials Project"}, {"formula": "C3H6N6", "space_group": "P2_1/c", "share_of_atoms": 0.37, "formation_energy_eV_per_atom": -0.23}], "energy_above_that_mixture_meV_per_atom": 2}, "notes_on_the_results": {"notes": ["DFT reaches this structure both by itself and after a learned potential has taken the relaxation's first steps. No distortion of lower symmetry was looked for, except any that an order of spins or orbitals brings, so the crystal may be unstable against one.", "The crystal's relaxation began in space group Cm with 27 atoms in the primitive cell, and ended within 0.03 Å of the higher symmetry of space group C2/m.", "The strongest bonds, judged by their lengths, form separate CH₆N₃ and TiF₆ groups, and the shortest contact between those is H–F at 1.84 Å. Between atoms other than H it is N–F at 2.85 Å.", "The formation energy is relative to ω-Ti (lower in r²SCAN+rVV10 than its usual form), graphite, N₂ molecules, H₂ molecules and F₂ molecules.", "No other structure of this formula was found to lie lower.", "No moments survive from a start with parallel spins.", "The band gap is direct, at Γ. The conduction bands are as low at the zone-boundary point k = (0.5, 0.5, 0), to within 0.01 eV. Here k is in the reciprocal axes of the conventional cell."]}, "run_times": {"relaxation_and_ground_state": ["The learned potential PET-MAD, first guess at the structure, which DFT may not use (27 atoms): 19 s on 4 vCPUs (AMD EPYC).", "r²SCAN+rVV10 single point, 2 runs (27 atoms, 32 k-points, spin-polarised): 8 to 9 s each on 16 vCPUs (AMD EPYC).", "r²SCAN+rVV10 relaxation, 5 runs (27 atoms): from 6 s (36 k-points, 2 steps) to 16 s (32 k-points, 10 steps) on 16 vCPUs (AMD EPYC), summing to 53 s.", "r²SCAN+rVV10 single point with band energies, 2 runs (27 atoms, 36 k-points): 6 s (bands at 74 k-points) and 17 s (bands at 21 k-points) on 16 vCPUs.", "Together these used 26 vCPU-minutes."]}}